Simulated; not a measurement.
{"formula": "Zr2Mo3Co", "space_group": "R-3m", "property": "orbital make-up of the electronic states", "method": {"name": "r²SCAN, with Löwdin's projections of the states", "program": "our DFT code", "known_error": "In our tests on 61 crystals, our DFT code and VASP agreed within 0.05 eV on a centre and 1 point on a share nine times in ten, but another choice of orbitals often changes a share by 10 to 60% of itself, and typically moves a centre by 0.1 eV, or by 0.3 for an early metal's d and 0.7 for a metal's p."}, "notes": ["Our DFT code projects the states on free atoms' orbitals, made orthogonal by Löwdin's method, and our own script averages over energy, so counts and shares are approximate.", "A shell's centre is the mean energy of the middle 80% of its filled states, over all its element's atoms, and its marks are the means around their 10% and 90% points. Its count includes its share of the bonds, so a formally empty shell has one too.", "Energies are from the Fermi level, and states are counted down to −12 eV, or −17 for Zr 4d and Mo 4d. A shell may have gaps between its marks, so its centre is a mean and needn't be a level. Weight in a distant band can pull a mark far out, and the centre too.", "Densities of states are of both spins, and are converged to about 5%, except beside narrow peaks and in dips. Those at the Fermi level are averaged over about 0.1 eV, so beside a steep edge they take in its tail.", "The rest of the states lies in shells that aren't named, such as most elements' outer s, or in no orbital, as between the atoms. Most metals' empty p shells aren't projected on, so their neighbours' counts and shares take in part of that weight.", "The remaining notes are on the crystal's structure and ground state.", "r²SCAN puts the magnetic metals Cr, Fe and Co too low in energy beside many of their compounds, so one that has been made can seem unstable, most of all where that element is among its competing phases.", "r²SCAN can give a metal moments that are too large, or that the real one lacks, and can choose the wrong order."], "caution": "The crystal's structure or ground state is in some doubt; see the notes after the results.", "structure": {"cell": {"a": 5.205, "c": 13.212}, "sites": [["Zr", "6c", 0, 0, 0.3739], ["Mo", "9d", 0.5, 0, 0.5], ["Co", "3a", 0, 0, 0]], "relaxed_in": "r²SCAN", "starting_structure": "a calculated one from the Alexandria database"}, "values": {"filled_shells": {"Zr 4d": {"electrons_per_atom": 2.9, "centre_eV": -1.84, "lower_mark_eV": -3.8, "upper_mark_eV": -0.4}, "Mo 4d": {"electrons_per_atom": 5.3, "centre_eV": -2.31, "lower_mark_eV": -4.1, "upper_mark_eV": -0.7}, "Co 3d": {"electrons_per_atom": 7.7, "centre_eV": -2.34, "lower_mark_eV": -3.7, "upper_mark_eV": -0.7}}, "states_at_the_fermi_level_per_eV_per_atom": 0.8, "mean_states_per_eV_per_atom_in_ranges_from_the_fermi_level": {"−1.5 to 0 eV": 1.18, "−0.3 to 0 eV": 0.9, "0 to 0.3 eV": 0.77, "0 to 1.5 eV": 0.83}, "shares_at_the_fermi_level_percent": {"Mo 4d": 42, "Zr 4d": 28, "Co 3d": 19, "the rest": 10}, "states_at_the_fermi_level_per_eV_per_atom_of_its_element": {"Zr 4d": 0.68, "Mo 4d": 0.68, "Co 3d": 0.93}}, "ground_state": {"method": "r²SCAN", "program": "our DFT code", "energy_above_hull_meV_per_atom": 83, "magnetic_order": "antiferromagnetic"}, "notes_on_the_results": {"notes": ["Within 1.5 eV of the Fermi level the density of states, per eV and atom and averaged over about 0.1 eV, is highest (1.56) at −1.40 eV. Within 1.5 eV of the Fermi level it is lowest (0.54) at +1.35 eV.", "The remaining notes are on the crystal's structure and ground state.", "Another structure of this formula, one from the Materials Project in space group P6_3/mmc, lies 6 meV per atom below the crystal.", "In its magnetic order, a distortion strains the crystal by up to 0.3%, which is averaged out in the structure that is given."]}, "run_times": {"this_property": ["Our DFT code, r²SCAN single point with density of states (12 atoms, 256 k-points, 1,800-point k-mesh for the density of states, spin-polarised): 3.2 min on 16 vCPUs (Intel Xeon)."]}}